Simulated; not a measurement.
{"formula": "Ba3Bi2TeO9", "space_group": "P-3c1", "property": "relaxed structure and ground state", "method": {"name": "B3LYP", "program": "dft", "in_general": "The crystal is relaxed with density functional theory in a plane-wave PAW code, using B3LYP, a hybrid functional that was fitted to molecules, with a fifth of exact exchange, with spin. DFT starts from a learned potential's guess (PET-MAD or PET-OMat) where that lies near the starting structure, and from the starting structure too where the guess goes far. A few collinear magnetic orders are tried wherever a moment survives, and the relaxation keeps the starting symmetry unless such an order lowers it. All this is at 0 K, for perfectly ordered crystals, without zero-point energy, spin–orbit coupling, a Hubbard U or long-range dispersion forces. Here r²SCAN relaxes each crystal first and searches its magnetic orders. B3LYP then relaxes it again on a coarser k-mesh, and its energy is corrected to the usual mesh by the change that r²SCAN shows between the two. In HSE06, where we tested it, that leaves an error of about 2 meV per atom in an insulator, and up to 20 in a metal. Where both functionals give a crystal no moments and a gap of over 0.15 eV, and r²SCAN shows that the coarser mesh displaces its structure, that is corrected in the same way.", "caveats": ["Spin–orbit coupling, which is left out, may narrow this gap. In our tests on 266 insulators with bismuth, pooled over methods from PBE and r²SCAN to hybrids and G₀W₀, it took 0.45 eV off the gap in the median, and up to 1.7."]}, "values": {"volume_Å3_per_atom": 17.05, "density_g_per_cm3": 7.15, "formation_energy_eV_per_atom": -1.983, "band_gap_eV": 3.68, "least_direct_gap_eV": 3.77, "magnetic_order": "none"}, "structure": {"cell": {"a": 6.262, "c": 15.058}, "sites": [["Ba", "2a", 0, 0, 0.25], ["Ba", "4d", "1/3", "2/3", 0.0783], ["Bi", "4d", "1/3", "2/3", 0.3303], ["Te", "2b", 0, 0, 0], ["O", "6f", 0.442, 0, 0.25], ["O", "12g", 0.0722, 0.2845, 0.9257]], "relaxed_in": "B3LYP", "starting_structure": "a measured one from the Crystallography Open Database", "before_relaxation": {"space_group": "P-3c1", "cell": {"a": 6.183, "c": 14.864}, "sites": [["Ba", "2a", 0, 0, 0.25], ["Ba", "4d", "1/3", "2/3", 0.081], ["Bi", "4d", "1/3", "2/3", 0.3314], ["Te", "2b", 0, 0, 0], ["O", "6f", 0.4543, 0, 0.25], ["O", "12g", 0.0866, 0.2882, 0.926]]}}, "measured": ["Measured at an unlisted temperature: a = 6.183 Å and c = 14.864 Å (Park and Woodward, International Journal of Inorganic Materials 2, 153, 2000; COD 1521722). The relaxed volume is 3.9% larger. In the measured cell, the relaxed fractional coordinates put every atom within 0.08 Å of its measured place."], "notes_on_the_results": {"notes": ["Relaxed Ba₃Bi₂TeO₉: space group P-3c1, 30 atoms in the primitive cell, 17.05 Å³ per atom, 7.15 g/cm³", "Neighbours: Ba1 has 12 O (3 at 2.77, 6 at 3.09 and 3 at 3.49 Å) [distorted BaO₁₂ cuboctahedron]. Ba2 has 9 O (3 at 2.71, 3 at 3.13 and 3 at 3.18 Å) [3 more O at 3.58 Å]. Bi has 6 O (3 at 2.20 and 3 at 2.56 Å). Te has 6 O at 1.96 Å [TeO₆ octahedron]. O1 has 2 Bi at 2.20 Å (161° apart) and 4 Ba (1 at 2.77, 2 at 3.18 and 1 at 3.49 Å). O2 has 1 Te at 1.96 Å, 1 Bi at 2.56 Å and 3 Ba (1 at 2.71, 1 at 3.09 and 1 at 3.13 Å). The shortest Ba–Bi distance is 3.73 Å and Ba–Te 3.76 Å.", "Formation energy: −1.983 eV per atom, from bcc Ba (space group Im-3m), rhombohedral Bi (space group R-3m), trigonal Te (space group P3_121) and O₂ molecules.", "Magnetism: no moments.", "r²SCAN had relaxed the crystal to 16.51 Å³ per atom.", "Band gap (B3LYP): 3.68 eV, indirect, from a point near k = (0.01, 0.24, 0.18) to Γ. At their nearest, the two edges' k-points lie 0.29 Å⁻¹ apart. The least direct gap is 3.77 eV, at a point near k = (0.02, 0.26, 0.26). Spin–orbit coupling, which is left out, may narrow this gap. In our tests on 266 insulators with bismuth, pooled over methods from PBE and r²SCAN to hybrids and G₀W₀, it took 0.45 eV off the gap in the median, and up to 1.7. On this structure r²SCAN's gap is 2.68 eV, and its least direct gap is 2.77 eV. Here k is in the reciprocal axes of the conventional cell."]}, "run_times": {"this_calculation": ["r²SCAN single point (30 atoms, 36 k-points, spin-polarised): 11 s on 16 vCPUs (AMD EPYC).", "r²SCAN single point, 3 runs (30 atoms): from 7 s (9 k-points) to 27 s (72 k-points) on 4 vCPUs, summing to 53 s.", "r²SCAN relaxation (30 atoms, 36 k-points, 5 steps): 14 s on 16 vCPUs (AMD EPYC).", "B3LYP relaxation (30 atoms, 9 k-points, 7 steps): 50 s on 16 vCPUs (AMD EPYC).", "r²SCAN single point with band energies, 4 runs (30 atoms, 36 k-points): from 9 s (bands at 34 k-points) to 15 s (bands at 57 k-points) on 16 vCPUs, summing to 44 s.", "B3LYP single point with band energies (30 atoms, 36 k-points, bands at 3 k-points): 96 s on 16 vCPUs (Intel Xeon).", "Together these used 61 vCPU-minutes."]}}